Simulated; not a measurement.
{"formula": "LaAgZn2Al", "space_group": "Imm2", "property": "orbital make-up of the electronic states", "method": {"name": "r²SCAN, with Löwdin's projections of the states", "program": "our DFT code", "known_error": "In our tests on 61 crystals, our DFT code and VASP agreed within 0.05 eV on a centre and 1 point on a share nine times in ten, but another choice of orbitals often changes a share by 10 to 60% of itself, and typically moves a centre by 0.1 eV, or by 0.3 for an early metal's d and 0.7 for a metal's p."}, "notes": ["Our DFT code projects the states on free atoms' orbitals, made orthogonal by Löwdin's method, and our own script averages over energy, so counts and shares are approximate.", "A shell's centre is the mean energy of the middle 80% of its filled states, over all its element's atoms, and its marks are the means around their 10% and 90% points. Its count includes its share of the bonds, so a formally empty shell has one too.", "In our tests against measurement (in arXiv:1505.05245 and arXiv:2007.11150), r²SCAN put the d states of Zn and Cd 1.6 to 3.2 eV too high.", "Energies are from the Fermi level, and states are counted down to −12 eV, or −17 for La 5d, Zn 3d and Al 3p. A shell may have gaps between its marks, so its centre is a mean and needn't be a level. Weight in a distant band can pull a mark far out, and the centre too.", "Densities of states are of both spins, and are converged to about 5%, except beside narrow peaks and in dips. Those at the Fermi level are averaged over about 0.1 eV, so beside a steep edge they take in its tail.", "The rest of the states lies in shells that aren't named, such as most elements' outer s, or in no orbital, as between the atoms. Most metals' empty p shells aren't projected on, so their neighbours' counts and shares take in part of that weight.", "The d shell of La is wide enough to take in part of the neighbours' states, so its weight in the filled states and at the Fermi level can be too high.", "The f shell of La is empty in the free atom, so its count is mixed in from other states, and its weight in the filled states and at the Fermi level depends much on the projection."], "structure": {"cell": {"a": 4.481, "b": 4.478, "c": 10.228}, "sites": [["La", "2a", 0, 0, 0], ["Ag", "2b", 0, 0.5, 0.2471], ["Zn", "2a", 0, 0, 0.3784], ["Zn", "2b", 0, 0.5, 0.7504], ["Al", "2a", 0, 0, 0.6209]], "relaxed_in": "r²SCAN", "starting_structure": "a calculated one from the Alexandria database"}, "values": {"filled_shells": {"La 5d": {"electrons_per_atom": 2.5, "centre_eV": -1.83, "lower_mark_eV": -5.9, "upper_mark_eV": -0.2}, "La 4f": {"electrons_per_atom": 0.1, "centre_eV": -1.49, "lower_mark_eV": -5.3, "upper_mark_eV": -0.2}, "Ag 4d": {"electrons_per_atom": 9.8, "centre_eV": -5.23, "lower_mark_eV": -6.1, "upper_mark_eV": -4.3}, "Zn 3d": {"electrons_per_atom": 10.0, "centre_eV": -7.31, "lower_mark_eV": -7.6, "upper_mark_eV": -6.8}, "Al 3p": {"electrons_per_atom": 2.9, "centre_eV": -2.15, "lower_mark_eV": -5.9, "upper_mark_eV": -0.3}}, "states_at_the_fermi_level_per_eV_per_atom": 0.54, "mean_states_per_eV_per_atom_in_ranges_from_the_fermi_level": {"−1.5 to 0 eV": 0.56, "−0.3 to 0 eV": 0.75, "0 to 0.3 eV": 0.46, "0 to 1.5 eV": 0.37}, "shares_at_the_fermi_level_percent": {"La 5d": 46, "Al 3p": 19, "La 4f": 3, "Ag 4d": 2, "Zn 3d": 1, "the rest": 29}, "states_at_the_fermi_level_per_eV_per_atom_of_its_element": {"La 5d": 1.25, "La 4f": 0.091, "Ag 4d": 0.055, "Zn 3d": 0.011, "Al 3p": 0.51}}, "ground_state": {"method": "r²SCAN", "program": "our DFT code", "energy_above_hull_meV_per_atom": 49, "magnetic_order": "none"}, "notes_on_the_results": {"notes": ["Within 1.5 eV of the Fermi level the density of states, per eV and atom and averaged over about 0.1 eV, is highest (0.82) at −0.25 eV. It stays above half of that from −1.23 to +0.58 eV. Within 1.5 eV of the Fermi level it is lowest (0.25) at +1.30 eV."]}, "run_times": {"this_property": ["Our DFT code, r²SCAN single point with density of states (5 atoms, 9×9×9 k-mesh, 16×16×16 k-mesh for the density of states): 24 s on 16 vCPUs (AMD EPYC)."]}}